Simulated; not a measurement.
{"formula": "K4La3YS8", "space_group": "R-3m", "property": "relaxed structure and formation energy", "method": {"name": "r²SCAN+rVV10", "program": "dft"}, "notes": ["A learned potential took the relaxation's first steps, and DFT finished it. No distortion of lower symmetry was looked for, except any that an order of spins or orbitals brings, so the crystal may be unstable against one.", "The hull is built from a list of measured and predicted phases of these elements, in the same method. Most of those were relaxed by a learned potential and then loosely by DFT, which in a few left the potential's cell as it was.", "In our tests the cohesive energies of 22 transition metals missed by 0.4 eV per atom on average, and a compound carries its elements' errors in proportion.", "A label such as K1 counts that element's sites, in the structure's order.", "The formation energy is relative to bcc K, double hcp La, hcp Y (ferromagnetic in r²SCAN+rVV10, unlike the real metal; the moments lower that metal by about 40 meV per Y atom) and orthorhombic S₈.", "Our list of phases has no other structure of this formula, so none was compared.", "The gap in r²SCAN+rVV10 is typically 20 to 30% too narrow, by our tests."], "caution": "Some of these results are doubtful; see the notes after them.", "values": {"formation_energy_eV_per_atom": -2.197, "energy_above_hull_meV_per_atom": 8, "cohesive_energy_eV_per_atom": 5.03, "band_gap_eV": 2.81, "density_g_per_cm3": 3.42, "volume_Å3_per_atom": 27.89, "magnetic_order": "none", "dimensions_of_bonding": 3, "is_polar": false, "nearest_neighbours_Å": {"Y–S": 2.8, "La–S": 2.89, "K–S": 3.19}, "neighbours": {"K1": "6 S at 3.28 Å [KS₆ octahedron, angles 83 to 97°]", "K2": "6 S (4 at 3.19 and 2 at 3.20 Å) [KS₆ octahedron, angles 79 to 101°]", "La": "6 S (2 at 2.89 and 4 at 2.90 Å) [LaS₆ octahedron, angles 83 to 97°]", "Y": "6 S at 2.80 Å [YS₆ octahedron, angles 87 to 93°]", "S1": "3 La at 2.89 Å and 3 K at 3.20 Å", "S2": "1 Y at 2.80 Å, 2 La at 2.90 Å and 3 K (2 at 3.19 and 1 at 3.28 Å)"}, "lowest_mixture_of_other_formulas": [{"formula": "KLaS2", "space_group": "R-3m", "share_of_atoms": 0.75, "formation_energy_eV_per_atom": -2.205, "structure_is_from": "the Materials Project"}, {"formula": "KYS2", "space_group": "R-3m", "share_of_atoms": 0.25, "formation_energy_eV_per_atom": -2.206, "structure_is_from": "the Materials Project"}], "energy_above_that_mixture_meV_per_atom": 8}, "structure": {"cell": {"a": 8.422, "c": 21.788}, "sites": [["K", "3a", 0, 0, 0], ["K", "9e", 0.5, 0, 0], ["La", "9d", 0.5, 0, 0.5], ["Y", "3b", 0, 0, 0.5], ["S", "6c", 0, 0, 0.2379], ["S", "18h", 0.1611, 0.8389, 0.5696]], "relaxed_in": "r²SCAN+rVV10", "before_relaxation": {"source": "a calculated one from the Alexandria database", "space_group": "R-3m", "cell": {"a": 8.471, "c": 22.114}, "sites": [["K", "3a", 0, 0, 0], ["K", "9e", 0.5, 0, 0], ["La", "9d", 0.5, 0, 0.5], ["Y", "3b", 0, 0, 0.5], ["S", "6c", 0, 0, 0.2365], ["S", "18h", 0.1615, 0.8385, 0.5684]]}}, "notes_on_the_results": {"notes": ["Through its 6 S, La shares edges with 4 La and 2 Y. Through its 6 S, Y shares edges with 6 La. That count leaves out K.", "No moments survive from a start with parallel spins.", "Whether the band gap is direct is left open, since the calculated cell is nearly 4 copies of a smaller one, whose bands it folds together."], "on_the_method": {"known_error": "On compounds with a large volume per atom in our tests, it missed measured formation enthalpies by 0.06 eV per atom and volumes by 1.7% on average. Its competing phases and elements may have used any of our builds. Put on one zero, their energies agreed within 0.13 meV per atom in nine of ten, but about one magnetic run in fifty ended in another state."}}, "run_times": {"relaxation_and_ground_state": ["The learned potential PET-MAD, first guess at the structure, which DFT may not use (16 atoms): 12 s on 4 vCPUs (Intel Xeon).", "r²SCAN+rVV10 single point, 2 runs (16 atoms): 10 s (3×3×3 k-mesh, spin-polarised) and 15 s (108 k-points) on 4 vCPUs.", "r²SCAN+rVV10 relaxation (16 atoms, 3×3×3 k-mesh, 5 steps): 8 s on 16 vCPUs (Intel Xeon).", "r²SCAN+rVV10 single point with band energies (16 atoms, 3×3×3 k-mesh, bands at 35 k-points): 9 s on 16 vCPUs (Intel Xeon).", "r²SCAN+rVV10 single point with band energies (16 atoms, 3×3×3 k-mesh, bands at 3 k-points): 6 s on 4 vCPUs (AMD EPYC).", "Together these used 7.4 vCPU-minutes."]}}